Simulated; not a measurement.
{"formula": "YSc3Pt2", "space_group": "Pmc2_1", "property": "Bader charges", "method": {"name": "r²SCAN, with Bader's analysis of the density", "program": "our DFT code", "known_error": "In our tests on over 100 crystals, our DFT code's and VASP's mean charges of an element differed by 0.01 e in the median, and by about 0.3 e at most, in perchlorates, where our DFT code's match a calculation with all the electrons."}, "notes": ["Sites are numbered by element in the order of the structure's list, and are given only where an element's atoms differ by 0.05 e or more.", "A Bader charge is not an oxidation state: in a salt it's usually smaller, and in an alloy it also counts how the atoms share the space.", "Our own script averages the atoms' charges, and gives any maximum of the density on a bond between two like atoms of a non-metal or metalloid to those atoms.", "Electrons between the atoms, as in an electride, count as an atom's unless the density has a maximum there.", "The values leave out spin–orbit coupling."], "structure": {"cell": {"a": 4.534, "b": 8.357, "c": 6.792}, "sites": [["Y", "2a", 0, 0.0754, 0], ["Sc", "2a", 0, 0.3343, 0.3675], ["Sc", "2b", 0.5, 0.1846, 0.6548], ["Sc", "2b", 0.5, 0.4233, 0.0266], ["Pt", "2a", 0, 0.3514, 0.7627], ["Pt", "2b", 0.5, 0.157, 0.2639]], "relaxed_in": "r²SCAN", "starting_structure": "a calculated one from the Alexandria database"}, "values": {"mean_charges_e": {"Y": 1.56, "Sc": 1.48, "Pt": -3.01}, "charges_of_unlike_sites_e": {"Sc1": 1.48, "Sc2": 1.45, "Sc3": 1.52, "Pt1": -3.03, "Pt2": -2.98}, "mean_basin_volumes_Å3": {"Y": 16.6, "Sc": 12.3, "Pt": 37.5}}, "ground_state": {"method": "r²SCAN", "program": "our DFT code", "energy_above_hull_meV_per_atom": 9, "magnetic_order": "none"}, "run_times": {"this_property": ["Our DFT code, r²SCAN single point with Bader charges (12 atoms, 360 k-points): 19 s on 16 vCPUs (AMD EPYC)."]}}